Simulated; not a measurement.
{"formula": "CsCu2I3", "space_group": "Cmcm", "property": "an insulator's quasiparticle gap, as photoemission measures it", "method": {"name": "G₀W₀, starting from the crystal as relaxed in r²SCAN+rVV10", "program": "dft", "settings": {"start": "PBE"}, "as_run": ["G₀W₀ from PBE, by the DFT code, on the structure that r²SCAN+rVV10 relaxed in the DFT code, with the screening's full dependence on frequency and without spin–orbit coupling or phonons."], "by_quantity": ["band gap, least direct gap: G₀W₀ from PBE"], "in_general": "One step of many-body perturbation theory corrects a starting functional's band edges for screened exchange and correlation. Excitons, phonons and spin–orbit coupling, which usually lower absorption edges, are left out. Started from r²SCAN it averaged 0.1 eV above 24 simple solids' measured gaps, and started from HSE06 0.3, scattering by 0.2. Those tests extrapolated the basis, where this calculation takes the DFT code's correction for it, and their errors needn't hold where compact d or f levels form a band edge. The DFT code calculates the quasiparticle levels. Our own scripts extrapolate them in k-points, apply the DFT code's correction for the incomplete basis, interpolate the corrections onto the crystal's denser bands, and for heavy atoms may estimate spin–orbit coupling from its effect in r²SCAN.", "caveats": ["One step of GW depends on its start. From PBE it usually leaves gaps too narrow, most with shallow filled d levels, or where it more than doubles PBE's gap."]}, "notes": ["G₀W₀ from PBE, by the DFT code, on the structure that r²SCAN+rVV10 relaxed in the DFT code, with the screening's full dependence on frequency and without spin–orbit coupling or phonons."], "caution": "Some of these results are doubtful; see the notes after them.", "values": {"band_gap_by_G₀W₀_from_PBE_in_eV": 3.64, "least_direct_gap_by_G₀W₀_from_PBE_in_eV": 3.64, "excess_of_the_least_direct_gap_over_the_band_gap_by_G₀W₀_from_PBE_in_eV": 0}, "structure": {"cell": {"a": 10.077, "b": 13.066, "c": 6.178}, "sites": [["Cs", "4c", 0, 0.1625, 0.25], ["Cu", "8e", 0.3709, 0, 0], ["I", "4c", 0, 0.63, 0.25], ["I", "8g", 0.2219, 0.8846, 0.25]], "relaxed_in": "r²SCAN+rVV10", "starting_structure": "a measured one from the Crystallography Open Database"}, "notes_on_the_results": {"notes": ["Band gap by G₀W₀: 3.64 eV, direct, at Γ.", "In PBE, G₀W₀'s two edge states lie 1.92 eV apart. With bare exact exchange in place of PBE's exchange and correlation they would lie 11.5 eV apart, so screening takes back 7.9 eV. The quasiparticles' weights Z are 0.73 at the top and 0.81 at the bottom.", "Convergence: 16 k-points, with the screening and the empty bands cut off at 100 eV, give an unconverged 3.09 eV between the final edge states. Extrapolating the mesh, from 9 and 16 points, changes that by +0.03 eV. The DFT code's own correction for the incomplete basis, taken from two further runs on that finer mesh, one without it and one with it and with the program's own choice of bands and screening cutoff, changes those states' separation by +0.52 eV. The numerical error is about ±0.25 eV, mostly from the basis. That error's share from the basis isn't measured for this crystal, but is taken as 40% of the correction, and at least 0.25 eV.", "The compact d levels of Cu converge very slowly with the basis in GW, so where they form a band edge, the gap rests on the DFT code's correction for that basis, and may be off by a few tenths of an eV. Spin–orbit coupling narrows r²SCAN's gap by 0.07 eV."], "on_the_method": {"caveats": ["The compact d levels of Cu converge very slowly with the basis in GW, so where they form a band edge, the gap rests on the DFT code's correction for that basis, and may be off by a few tenths of an eV.", "The numerical error is about ±0.25 eV, mostly from the basis. That error's share from the basis isn't measured for this crystal, but is taken as 40% of the correction, and at least 0.25 eV."], "uncertainty_of_the_calculation": {"band gap": "0.25 eV"}}}, "run_times": {"this_calculation": ["G₀W₀@PBE quasiparticle energies with their ground state, 2 runs (12 atoms, 1,021 bands, 100 eV screening cutoff): 3.2 min (9 k-points) and 9.1 min (16 k-points) on 16 vCPUs.", "G₀W₀@PBE quasiparticle energies without the basis correction, with their ground state (12 atoms, 16 k-points, 1,021 bands, 100 eV screening cutoff): 85 s on 16 vCPUs (Intel Xeon).", "G₀W₀@PBE quasiparticle energies with the basis correction, with their ground state (12 atoms, 16 k-points, 614 bands, 100 eV screening cutoff): 3.0 min on 16 vCPUs (Intel Xeon).", "r²SCAN+rVV10 single point with band energies (12 atoms, 24 k-points, bands at 3 k-points): 11 s on 4 vCPUs (Intel Xeon 6975P-C).", "r²SCAN single point, 2 runs (12 atoms): 17 s (24 k-points) and 27 s (90 k-points) on 4 vCPUs (Intel Xeon).", "r²SCAN single point with band energies, 2 runs (12 atoms, 24 k-points): 17 s (bands at 9 k-points) and 23 s (bands at 33 k-points) on 4 vCPUs (Intel Xeon).", "r²SCAN+SOC single point with band energies (12 atoms, 24 k-points, with a search for the band edges over many further k-points): 3 s on one H100 GPU.", "Together these used 4.5 vCPU-hours and 3 s of an H100."]}}